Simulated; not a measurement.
{"formula": "Fe2NiIr5", "space_group": "I4/mmm", "property": "orbital make-up of the electronic states", "method": {"name": "r²SCAN, with Löwdin's projections of the states", "program": "our DFT code", "known_error": "In our tests on 61 crystals, our DFT code and VASP agreed within 0.05 eV on a centre and 1 point on a share nine times in ten, but another choice of orbitals often changes a share by 10 to 60% of itself, and typically moves a centre by 0.1 eV, or by 0.3 for an early metal's d and 0.7 for a metal's p."}, "notes": ["Our DFT code projects the states on free atoms' orbitals, made orthogonal by Löwdin's method, and our own script averages over energy, so counts and shares are approximate.", "A shell's centre is the mean energy of the middle 80% of its filled states, over all its element's atoms, and its marks are the means around their 10% and 90% points. Its count includes its share of the bonds, so a formally empty shell has one too.", "Energies are from the Fermi level, and states are counted down to −12 eV. A shell may have gaps between its marks, so its centre is a mean and needn't be a level. Weight in a distant band can pull a mark far out, and the centre too.", "Densities of states are of both spins, and are converged to about 5%, except beside narrow peaks and in dips. Those at the Fermi level are averaged over about 0.1 eV, so beside a steep edge they take in its tail.", "The rest of the states lies in shells that aren't named, such as most elements' outer s, or in no orbital, as between the atoms. Most metals' empty p shells aren't projected on, so their neighbours' counts and shares take in part of that weight.", "These states are calculated without spin–orbit coupling, which would split Ir 5d.", "The remaining notes are on the crystal's structure and ground state.", "r²SCAN puts the magnetic metals Cr, Fe and Co too low in energy beside many of their compounds, so one that has been made can seem unstable, most of all where that element is among its competing phases.", "r²SCAN can give a metal moments that are too large, or that the real one lacks, and can choose the wrong order."], "values": {"filled_shells": {"Fe 3d": {"electrons_per_atom": 6.5, "centre_eV": -3.57, "lower_mark_eV": -5.8, "upper_mark_eV": -1.0}, "Ni 3d": {"electrons_per_atom": 8.8, "centre_eV": -2.01, "lower_mark_eV": -4.1, "upper_mark_eV": -0.7}, "Ir 5d": {"electrons_per_atom": 8.0, "centre_eV": -3.49, "lower_mark_eV": -6.3, "upper_mark_eV": -0.7}}, "states_at_the_fermi_level_per_eV_per_atom": 0.8, "mean_states_per_eV_per_atom_in_ranges_from_the_fermi_level": {"−1.5 to 0 eV": 1.22, "−0.3 to 0 eV": 0.96, "0 to 0.3 eV": 0.74, "0 to 1.5 eV": 0.9}, "shares_at_the_fermi_level_percent": {"Ir 5d": 69, "Fe 3d": 12, "Ni 3d": 11, "the rest": 9}, "states_at_the_fermi_level_per_eV_per_atom_of_its_element": {"Fe 3d": 0.37, "Ni 3d": 0.68, "Ir 5d": 0.88}}, "structure": {"cell": {"a": 5.381, "c": 7.392}, "sites": [["Fe", "4c", 0, 0.5, 0], ["Ni", "2a", 0, 0, 0], ["Ir", "2b", 0, 0, 0.5], ["Ir", "8f", 0.25, 0.25, 0.25]], "relaxed_in": "r²SCAN", "starting_structure": "a calculated one from the Alexandria database"}, "ground_state": {"method": "r²SCAN", "program": "our DFT code", "energy_above_hull_meV_per_atom": 42, "magnetic_order": "antiferromagnetic"}, "notes_on_the_results": {"notes": ["Within 1.5 eV of the Fermi level the density of states, per eV and atom and averaged over about 0.1 eV, is highest (1.67) at +1.45 eV. Within 1.5 eV of the Fermi level it is lowest (0.51) at +0.95 eV."]}, "run_times": {"this_property": ["Our DFT code, r²SCAN single point with density of states (16 atoms, 245 k-points, 1,296-point k-mesh for the density of states, spin-polarised): 40 s on 16 vCPUs (AMD EPYC)."]}}